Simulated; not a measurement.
{"title": "SiH₃CH₃(g) → SiH₃* + CH₃*, at two top atoms that face each other across a trough (bare Si and bare Si) on otherwise H-covered Si(110)", "sort": "dissociative adsorption", "process": "epitaxy on Si from the vapour, or its doping, pretreatment or contamination", "equation": "SiH₃CH₃(g) → SiH₃* + CH₃*", "surface": "H-covered Si(110): unreconstructed. Each dangling bond bears H, except at the reacting site. The site is two top atoms that face each other across a trough (Si and Si), which are bare. What it costs to uncover a site isn't counted. In the equation, * marks a group on the surface.", "molecules": ["methylsilane"], "series": [{"series": "dissociative adsorption, as the site changes (reaction: SiH₃CH₃(g) → SiH₃* + CH₃*; crystal: Si; face: (110); cover of the other sites: H)", "what_changes": "the site", "here": "at two top atoms that face each other across a trough (bare Si and bare Si)"}, {"series": "dissociative adsorption, as the reaction changes (crystal: Si; face: (110); cover of the other sites: H; at two top atoms that face each other across a trough (bare Si and bare Si))", "what_changes": "the reaction", "here": "SiH₃CH₃(g) → SiH₃* + CH₃*"}], "method": {"slab": "The slab has 5 atomic layers, and was built at the bulk's r²SCAN+rVV10 lattice constants. Its lowest layer is held, as is the underside's ending of H. The top's reconstruction and cover were chosen, and weren't tested against others. For this record DFT relaxed all but the 24 held atoms of the slab's 82 (Si₆₀H₂₂), in a periodic cell of 11.53 by 10.87 Å at 90° (1.25 nm²) that is 27.5 Å high.", "dft": "Plane-wave PAW DFT in our DFT code, with a cutoff of 510 eV (around which the plane waves fade out), a 2×2 mesh of k-points shifted from Γ by 0.5 and 0.5 of a step, Gaussian smearing of 0.02 eV and a dipole correction. Each gas is one molecule in a box, at the same cutoff. Structures were converged on r²SCAN+rVV10's own forces, to 0.03 eV/Å unless a doubt says otherwise, by our optimiser, in which a learned potential only chooses the next point. Each energy is then a single point with a search for lower electronic states, magnetic ones included. The values in HSE06-D3(BJ), rev-vdW-DF2 and RPBE are such single points on r²SCAN+rVV10's structures, and not those methods' own minima or saddles. RPBE has no dispersion term, so can put a state that dispersion binds, as it does a large adsorbed molecule, far too high.", "search": "Paths were searched with the potential PET-MAD (PET-MAD-S 1.6, learned from r²SCAN without spin), with D3(BJ) added. From 2 choices of reacting atoms it relaxed 102 poses with the bonds half made, tried to climb from 10 of them to saddles, and drove the bonds from 10 other starts, and found 8 paths, repeats included. One of the lowest paths was then tried in DFT. Each saddle has a negative curvature in DFT, and was followed down on both sides. A lower path, or another reaction altogether, may exist. Any barrier between the gas and the path's start wasn't searched for in DFT.", "zero_point_terms": "They are harmonic, from the vibrations of 20 atoms at and around the reacting bonds, with all the others held. Each is for r²SCAN+rVV10's own states, and needn't suit a method whose value is between others."}, "known_errors": ["This sort of step missed our check against measurements. Against 3 measured activation energies of hydrides' and HCl's sticking on Si(001) and Ge(001), with zero-point terms added and the lowest of our mechanisms for each, r²SCAN+rVV10 was off by 0.33 eV on average (98% of their mean size), and too low in each. On the same structures the error was 0.26 eV (77%) in HSE06-D3(BJ), 0.21 eV (62%) in rev-vdW-DF2, 0.19 eV (57%) in RPBE. An apparent activation energy of sticking is only a rough measure of the saddle's energy from the gas.", "In 94 random steps of this kind, a second search with two to four times the tries found a path more than 0.1 eV lower, or one with no barrier, in 6, where barriers averaged 1.0 eV. Six slower ones hadn't ended, and neither search can find a mechanism that wasn't among its routes.", "On our structures, mostly of non-metals, VASP's single points repeated 133 of r²SCAN+rVV10's barriers to 0.008 eV on average (1% of their mean size), and 159 reaction energies to 0.012 eV (1%). A finer k-mesh moved such values by under 0.01 eV on average (under 1%), and by 0.17 eV at most.", "Energies are electronic ones, extrapolated to no smearing, with no zero-point, thermal or entropy terms and no spin–orbit coupling. They hold for this slab and coverage, and the slab's size wasn't varied for this case."], "reacting_bonds": {"site_and_mechanism": "SiH₃ goes to a surface Si atom and CH₃ to the other", "bonds_to_form": ["Si83–Si5", "C84–Si8"], "bonds_to_break": ["Si83–C84"]}, "outcome": "One saddle was found on the path.", "values": [{"quantity": "barrier", "definition": "The energy of the saddle less that of the adsorbed complex. The path itself starts 0.40 eV above the latter, and no barrier between those two was calculated.", "eV": {"r²SCAN+rVV10": 0.63, "HSE06-D3(BJ)": 0.55, "rev-vdW-DF2": 0.5, "RPBE": 0.85}, "agreement": "The slab's 3 methods with dispersion span 0.13 eV, or 21% of r²SCAN+rVV10's value.", "zero_point_term_to_add_eV": {"r²SCAN+rVV10": -0.01}}, {"quantity": "saddle's energy from the gas", "definition": "The energy of the saddle less that of the reactants apart. It's negative where the saddle lies below the gas's level.", "eV": {"r²SCAN+rVV10": 0.39, "HSE06-D3(BJ)": 0.2, "rev-vdW-DF2": 0.25, "RPBE": 0.96}, "agreement": "The slab's 3 methods with dispersion agree on the sign, and span 0.19 eV, or 49% of r²SCAN+rVV10's value. RPBE, without dispersion, has the same sign as r²SCAN+rVV10.", "zero_point_term_to_add_eV": {"r²SCAN+rVV10": 0.0}}, {"quantity": "reverse barrier", "definition": "The energy of the saddle less that of the path's end.", "eV": {"r²SCAN+rVV10": 2.6, "HSE06-D3(BJ)": 2.59, "rev-vdW-DF2": 2.46, "RPBE": 2.47}, "agreement": "The slab's 3 methods with dispersion span 0.14 eV, or 5% of r²SCAN+rVV10's value.", "zero_point_term_to_add_eV": {"r²SCAN+rVV10": -0.06}}, {"quantity": "largest rise", "definition": "Each method's own largest rise from one state to a later one, between the reactants and the products, among the states that it calculated. In r²SCAN+rVV10 it's from the adsorbed complex to the saddle.", "eV": {"r²SCAN+rVV10": 0.63, "HSE06-D3(BJ)": 0.55, "rev-vdW-DF2": 0.5, "RPBE": 0.96}, "agreement": "The slab's 3 methods with dispersion span 0.13 eV, or 21% of r²SCAN+rVV10's value.", "zero_point_term_to_add_eV": {"r²SCAN+rVV10": -0.01}}, {"quantity": "adsorption energy", "definition": "The energy of the adsorbed complex less that of the reactants apart. It's negative where the gas binds, before it reacts. Only places near the reacting sites were searched.", "eV": {"r²SCAN+rVV10": -0.23, "HSE06-D3(BJ)": -0.35, "rev-vdW-DF2": -0.25, "RPBE": 0.12}, "agreement": "The slab's 3 methods with dispersion agree on the sign, and span 0.12 eV, or 52% of r²SCAN+rVV10's value. RPBE, without dispersion, has the opposite sign to r²SCAN+rVV10.", "zero_point_term_to_add_eV": {"r²SCAN+rVV10": 0.01}}, {"quantity": "reaction energy", "definition": "The energy of the path's end less that of the reactants apart. It's negative where the step releases energy. The product is the minimum in which this path ends, and may not be the lowest.", "eV": {"r²SCAN+rVV10": -2.21, "HSE06-D3(BJ)": -2.39, "rev-vdW-DF2": -2.21, "RPBE": -1.51}, "agreement": "The slab's 3 methods with dispersion agree on the sign, and span 0.18 eV, or 8% of r²SCAN+rVV10's value. RPBE, without dispersion, has the same sign as r²SCAN+rVV10.", "zero_point_term_to_add_eV": {"r²SCAN+rVV10": 0.05}}], "rate_constants": {"about": "log₁₀ of rates in s⁻¹ over one saddle at one site, by harmonic transition-state theory. Each takes its method's energies, and r²SCAN+rVV10's quantum vibrations of the atoms that the zero-point terms cover, with those under 50 cm⁻¹ raised to that. The spread is that of the methods with dispersion. It isn't the whole error, since tunnelling, other paths, anharmonic motion and the other atoms' entropy are left out. None is given where a barrier is too low for the theory, or from a molecule that the method binds by under 3kT. They haven't been checked against measurements, and aren't rates of growth or etching.", "tables": [{"of": "From the gas over the saddle. It's for a free site and an ideal gas at 1 Torr, and holds while adsorbed molecules mostly desorb again. None is given where they would mostly fill the site.", "rates": [{"celsius": 400, "log10_per_second": {"r²SCAN+rVV10": -1.6, "HSE06-D3(BJ)": -0.2, "rev-vdW-DF2": -0.6, "RPBE": -5.9}, "spread_in_decades": 1.4}, {"celsius": 600, "log10_per_second": {"r²SCAN+rVV10": -0.8, "HSE06-D3(BJ)": 0.3, "rev-vdW-DF2": 0.0, "RPBE": -4.1}, "spread_in_decades": 1.1}, {"celsius": 800, "log10_per_second": {"r²SCAN+rVV10": -0.2, "HSE06-D3(BJ)": 0.7, "rev-vdW-DF2": 0.5, "RPBE": -2.9}, "spread_in_decades": 0.9}, {"celsius": 1000, "log10_per_second": {"r²SCAN+rVV10": 0.2, "HSE06-D3(BJ)": 1.0, "rev-vdW-DF2": 0.8, "RPBE": -2.1}, "spread_in_decades": 0.8}]}, {"of": "From the adsorbed complex over the saddle. The molecule can desorb instead, so this doesn't rank gases by how readily they react.", "rates": [{"celsius": 400, "log10_per_second": {"r²SCAN+rVV10": 6.1, "HSE06-D3(BJ)": 6.7, "rev-vdW-DF2": 7.1, "RPBE": null}, "spread_in_decades": 1.0}, {"celsius": 600, "log10_per_second": {"r²SCAN+rVV10": 7.1, "HSE06-D3(BJ)": 7.6, "rev-vdW-DF2": 7.9, "RPBE": null}, "spread_in_decades": 0.8}, {"celsius": 800, "log10_per_second": {"r²SCAN+rVV10": null, "HSE06-D3(BJ)": 8.1, "rev-vdW-DF2": null, "RPBE": null}}, {"celsius": 1000, "log10_per_second": {"r²SCAN+rVV10": null, "HSE06-D3(BJ)": 8.5, "rev-vdW-DF2": null, "RPBE": null}}]}, {"of": "Backwards from the path's end over the saddle.", "rates": [{"celsius": 400, "log10_per_second": {"r²SCAN+rVV10": -6.2, "HSE06-D3(BJ)": -6.1, "rev-vdW-DF2": -5.1, "RPBE": -5.2}, "spread_in_decades": 1.1}, {"celsius": 600, "log10_per_second": {"r²SCAN+rVV10": -1.7, "HSE06-D3(BJ)": -1.7, "rev-vdW-DF2": -0.9, "RPBE": -1.0}, "spread_in_decades": 0.8}, {"celsius": 800, "log10_per_second": {"r²SCAN+rVV10": 1.0, "HSE06-D3(BJ)": 1.1, "rev-vdW-DF2": 1.7, "RPBE": 1.6}, "spread_in_decades": 0.7}, {"celsius": 1000, "log10_per_second": {"r²SCAN+rVV10": 2.9, "HSE06-D3(BJ)": 3.0, "rev-vdW-DF2": 3.5, "RPBE": 3.5}, "spread_in_decades": 0.6}]}]}, "states": {"about": "All of these are r²SCAN+rVV10's, unless a key names another method. An atom's number is its place in the cell, and a bonded neighbour is any atom within about 1.3 times the sum of the covalent radii, which at a saddle can be a mere contact. Energies count from the surface before the step, with any arriving gas far away. An imaginary wavenumber is from DFT's curvature along a direction that the optimiser's model gave, so its size is a lower limit. Stiff vibrations are the harmonic ones above 1300 cm⁻¹, of the atoms around the reacting bonds alone. Bader's charges are left out where their basins were doubtful, and on a slab with covalent bonds between like atoms, where their signs can mislead. Löwdin's are on another scale, and are too positive by the electrons that their orbitals miss, as their mean shows. Atoms' moments are Hirshfeld's. A slab's gap and edges are those of the whole thin slab at its k-points, surface states and underside included, so they aren't the material's own. Those points omit Γ, so they can overstate even the slab's gap, and serve only to compare states. Where a molecule has no bound empty level, its LUMO is a state of its box. The dipole is the whole cell's, and is positive where its positive end is on top.", "in_order": [{"state": "the surface before the step", "is": "a minimum", "stiff_vibrations_per_cm": [2148, 2149, 2152, 2157], "bonded_neighbours_Å": {"Si5": "Si2 2.33, Si17 2.33, Si3 2.33", "Si8": "Si11 2.33, Si20 2.33, Si10 2.33"}, "loewdin_charges_e": {"Si5": 0.02, "Si8": 0.02, "mean of all atoms": 0.04}, "moments_muB": {"cell": 0.0, "Si8": -0.57, "Si5": 0.57}, "gap_eV": {"r²SCAN+rVV10": 1.21, "HSE06-D3(BJ)": 1.55}, "band_edges_from_the_vacuum_eV": {"r²SCAN+rVV10": {"highest_filled": -5.09, "lowest_empty": -3.88}, "HSE06-D3(BJ)": {"highest_filled": -5.27, "lowest_empty": -3.73}}, "dipole_e_Å": -0.02}, {"state": "the arriving gas", "is": "a molecule of SiCH₆", "lengths_Å": {"Si83–C84": 1.87}, "stiff_vibrations_per_cm": [1457, 1458, 2216, 2217, 2221, 3039, 3117, 3118], "bonded_neighbours_Å": {"Si83": "H90 1.48, H89 1.48, H88 1.48, C84 1.87", "C84": "H86 1.09, H87 1.09, H85 1.09, Si83 1.87"}, "loewdin_charges_e": {"Si83": 0.74, "C84": -0.77, "mean of all atoms": 0.04}, "homo_lumo_gap_eV": {"r²SCAN+rVV10": 8.06, "HSE06-D3(BJ)": 8.33}}, {"state": "the adsorbed complex", "is": "a minimum off the path, the lowest that was found with the gas whole, which may lie at another site", "energy_eV": -0.23, "lengths_Å": {"Si83–C84": 1.87, "Si83–Si5": 3.76, "H85–Si8": 3.24}, "bonded_neighbours_Å": {"Si5": "Si17 2.33, Si2 2.33, Si3 2.33", "Si8": "Si11 2.33, Si20 2.33, Si10 2.33", "Si83": "H88 1.49, H90 1.49, H89 1.49, C84 1.87", "C84": "H86 1.09, H87 1.09, H85 1.09, Si83 1.87", "H85": "C84 1.09"}, "loewdin_charges_e": {"Si5": 0.01, "Si8": 0.01, "Si83": 0.71, "C84": -0.76, "H85": 0.2, "mean of all atoms": 0.04}, "moments_muB": {"cell": 0.0, "Si8": -0.55, "Si5": 0.53}, "gap_eV": {"r²SCAN+rVV10": 1.19, "HSE06-D3(BJ)": 1.53}, "dipole_e_Å": -0.02}, {"state": "the path's start", "is": "a minimum", "energy_eV": 0.16, "lengths_Å": {"Si83–Si5": 3.91, "C84–Si8": 3.05, "Si83–C84": 1.89}}, {"state": "the saddle", "is": "a saddle", "energy_eV": 0.39, "lengths_Å": {"Si83–Si5": 3.01, "C84–Si8": 2.14, "Si83–C84": 2.07}, "angles_deg": {"C84–Si83–Si5": 82, "Si83–C84–Si8": 162}, "imaginary_wavenumber_per_cm": 311, "bonded_neighbours_Å": {"Si5": "Si2 2.35, Si17 2.36, Si3 2.36", "Si8": "C84 2.14, Si20 2.34, Si11 2.34, Si10 2.35", "Si83": "H90 1.48, H89 1.48, H88 1.50, C84 2.07", "C84": "H87 1.08, H85 1.09, H86 1.09, Si83 2.07, Si8 2.14"}, "loewdin_charges_e": {"Si5": -0.24, "Si8": 0.32, "Si83": 0.69, "C84": -0.74, "mean of all atoms": 0.04}, "gap_eV": {"r²SCAN+rVV10": 1.54, "HSE06-D3(BJ)": 1.95}, "dipole_e_Å": 0.17}, {"state": "the path's end", "is": "a minimum", "energy_eV": -2.21, "lengths_Å": {"Si83–Si5": 2.35, "C84–Si8": 1.89, "Si83–C84": 3.53}, "bonded_neighbours_Å": {"Si5": "Si3 2.34, Si2 2.35, Si83 2.35, Si17 2.37", "Si8": "C84 1.89, Si10 2.34, Si11 2.34, Si20 2.36", "Si83": "H88 1.48, H90 1.48, H89 1.49, Si5 2.35", "C84": "H86 1.09, H85 1.09, H87 1.09, Si8 1.89"}, "loewdin_charges_e": {"Si5": -0.02, "Si8": 0.35, "Si83": 0.4, "C84": -0.71, "mean of all atoms": 0.04}, "gap_eV": {"r²SCAN+rVV10": 2.05, "HSE06-D3(BJ)": 2.48}, "dipole_e_Å": 0.05}]}, "structures": {"about": "Positions in Å of the reacting groups and the atoms that hold them, with the vacuum along +z. The slab is periodic in its plane, so two bonded atoms may be printed a cell apart. The minima and saddles are r²SCAN+rVV10's.", "the path's start": "Si2 3.95 1.46 14.90; Si3 7.58 1.45 14.90; Si5 5.76 2.93 15.15; Si8 3.86 6.99 14.52; Si10 1.89 8.17 14.87; Si11 5.82 8.18 14.86; Si17 5.79 3.99 13.05; Si20 3.87 5.34 12.91; Si83 4.32 4.33 18.51; C84 3.81 5.66 17.27; H85 4.28 5.37 16.32; H86 2.73 5.70 17.16; H87 4.19 6.64 17.58; H88 3.72 4.68 19.82; H89 3.81 3.01 18.09; H90 5.79 4.29 18.65", "the saddle": "Si2 3.91 1.41 14.87; Si3 7.59 1.44 14.91; Si5 5.73 2.89 15.10; Si8 3.89 6.85 14.74; Si10 1.92 8.12 14.89; Si11 5.80 8.20 14.82; Si17 5.77 4.01 13.03; Si20 3.87 5.39 12.92; Si83 4.84 4.10 17.71; C84 4.18 5.62 16.46; H85 5.14 5.47 15.96; H86 3.31 5.03 16.18; H87 4.07 6.41 17.20; H88 4.21 4.76 18.90; H89 4.17 2.78 17.66; H90 6.29 4.15 17.97", "the path's end": "Si2 3.84 1.32 14.86; Si3 7.70 1.31 14.83; Si5 5.78 2.64 14.93; Si8 3.84 6.87 14.92; Si10 1.91 8.19 14.84; Si11 5.76 8.20 14.85; Si17 5.76 4.08 13.05; Si20 3.84 5.45 13.03; Si83 5.88 3.20 17.22; C84 3.85 6.02 16.60; H85 4.85 5.66 16.84; H86 3.15 5.19 16.66; H87 3.57 6.75 17.36; H88 4.53 3.36 17.81; H89 6.50 2.00 17.84; H90 6.71 4.38 17.56"}, "run_times": ["relaxations with the learned potential PET-MAD and D3(BJ) (82 atoms): 25 s on 8 vCPUs (AMD EPYC).", "r²SCAN+rVV10 relaxation in our DFT code, with the learned potential PET-MAD choosing the steps, 8 runs (82 to 90 atoms): 34 to 209 s each on 16 vCPUs (AMD EPYC).", "r²SCAN+rVV10 single point in our DFT code, with a search for lower electronic states, 11 runs (82 to 90 atoms): 122 to 208 s each on 16 vCPUs (AMD EPYC).", "search for the step's paths with the learned potential PET-MAD and D3(BJ) (90 atoms): 1,791 s on 16 vCPUs (AMD EPYC).", "r²SCAN+rVV10 relaxation of a molecule in our DFT code, with the learned potential PET-MAD choosing the steps (8 atoms): 19 s on 8 vCPUs (AMD EPYC).", "r²SCAN+rVV10 single point of a molecule in our DFT code, with a search for lower electronic states (8 atoms): 18 s on 8 vCPUs (AMD EPYC).", "r²SCAN+rVV10 search for saddles and their ends in our DFT code, with the learned potential PET-MAD choosing the steps (90 atoms): 709 s on 16 vCPUs (AMD EPYC).", "rev-vdW-DF2 single point of a molecule in our DFT code, with a search for lower electronic states (8 atoms): 14 s on 8 vCPUs (AMD EPYC).", "RPBE single point of a molecule in our DFT code, with a search for lower electronic states (8 atoms): 9 s on 8 vCPUs (AMD EPYC).", "HSE06-D3(BJ) single point of a molecule in our DFT code, with a search for lower electronic states (8 atoms): 14 s on 8 vCPUs (AMD EPYC).", "rev-vdW-DF2 single point in our DFT code, with a search for lower electronic states (82 atoms): 79 s on 16 vCPUs (AMD EPYC).", "RPBE single point in our DFT code, with a search for lower electronic states (82 atoms): 82 s on 16 vCPUs (AMD EPYC).", "HSE06-D3(BJ) single point in our DFT code, with a search for lower electronic states (82 atoms): 15 s on one H200.", "rev-vdW-DF2 single points on 3 structures in our DFT code, with a search for lower electronic states (90 atoms): 300 s on 16 vCPUs (Intel Xeon).", "RPBE single points on 3 structures in our DFT code, with a search for lower electronic states (90 atoms): 188 s on 16 vCPUs (AMD EPYC).", "HSE06-D3(BJ) single points on 3 structures in our DFT code, with a search for lower electronic states (90 atoms): 49 s on one H200.", "r²SCAN+rVV10 force constants by finite differences in our DFT code, 4 runs (82 to 90 atoms): 979 to 4,321 s each on 16 vCPUs (AMD EPYC).", "r²SCAN+rVV10 force constants by finite differences in our DFT code (8 atoms): 98 s on 8 vCPUs (AMD EPYC)."]}